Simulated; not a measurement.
{"formula": "Tl3Ca2NpSe6", "space_group": "C2/m", "property": "relaxed structure and formation energy", "method": {"name": "r²SCAN+rVV10", "program": "dft", "known_error": "On compounds of Pa to Cm in our tests, with or without rVV10, it missed over 50 measured formation enthalpies by 0.07 to 0.08 eV per atom and 147 volumes by 2.2% on average."}, "notes": ["A learned potential took the relaxation's first steps, and DFT finished it. No distortion of lower symmetry was looked for, except any that an order of spins or orbitals brings, so the crystal may be unstable against one.", "The values with spin–orbit coupling rest on a further run, with no atom moved and the spins started along c. All the others leave it out. With Pa to Cm we haven't tested the coupling's effect on the formation energy against measurement, and it can differ much between functionals and between programs.", "The hull is built from a list of measured and predicted phases of these elements, in the same method. Most of those were relaxed by a learned potential and then loosely by DFT, which in a few left the potential's cell as it was.", "In our tests the cohesive energies of Th to Cm missed by up to 1 eV per atom.", "Without spin–orbit coupling, which lowers free atoms of Tl, Pb, Bi and Po, the cohesive energy is too high.", "A label such as Tl1 counts that element's sites, in the structure's order.", "The formation energy is relative to hcp Tl, fcc Ca, α-Np and trigonal Se.", "Our list of phases has no other structure of this formula, so none was compared.", "A partly filled 5f shell has several states in r²SCAN, and a calculation can end in one that is up to 0.1 eV per atom above the lowest, with another gap and another ranking of the magnetic orders.", "The moments on neptunium are the spins alone, without the orbital moment, which opposes the spin and is usually as large or larger. The real moments on neptunium, and their order, may be quite different, or they may vanish.", "Neptunium has no stable isotope, so this crystal is radioactive.", "Its band edges weren't searched for again with spin–orbit coupling, so its gap with that may be too wide. Its two gaps alone don't show whether spin–orbit coupling has inverted the bands.", "r²SCAN+rVV10 can choose the wrong magnetic order, or give one to a crystal that really has none."], "structure": {"cell": {"a": 7.257, "b": 12.489, "c": 7.97, "beta": 107.5}, "sites": [["Tl", "2a", 0, 0, 0], ["Tl", "4g", 0, 0.3285, 0], ["Ca", "4h", 0, 0.165, 0.5], ["Np", "2d", 0, 0.5, 0.5], ["Se", "4i", 0.2596, 0, 0.7173], ["Se", "8j", 0.225, 0.344, 0.7073]], "relaxed_in": "r²SCAN+rVV10", "before_relaxation": {"source": "a calculated one from the Alexandria database", "space_group": "C2/m", "cell": {"a": 7.353, "b": 12.685, "c": 8.037, "beta": 107.55}, "sites": [["Tl", "2a", 0, 0, 0], ["Tl", "4g", 0, 0.331, 0], ["Ca", "4h", 0, 0.1658, 0.5], ["Np", "2d", 0, 0.5, 0.5], ["Se", "4i", 0.2596, 0, 0.7114], ["Se", "8j", 0.2235, 0.3448, 0.7044]]}}, "values": {"formation_energy_eV_per_atom": -1.332, "energy_above_hull_meV_per_atom": 47, "cohesive_energy_eV_per_atom": 4.05, "band_gap_eV": 0.24, "gap_is_direct": false, "least_direct_gap_eV": 0.52, "density_g_per_cm3": 6.77, "volume_Å3_per_atom": 28.71, "magnetic_order": "antiferromagnetic", "kind_of_order_is_decided_in_this_method": true, "net_moment_μB_per_formula_unit": 0.0, "formation_energy_with_spin_orbit_eV_per_atom": -1.307, "band_gap_with_spin_orbit_eV": 0.52, "dimensions_of_bonding": 3, "is_polar": false, "nearest_neighbours_Å": {"Np–Se": 2.75, "Ca–Se": 2.95, "Tl–Se": 3.22}, "neighbours": {"Tl1": "6 Se (4 at 3.23 and 2 at 3.34 Å) [TlSe₆ octahedron, angles 74 to 106°]", "Tl2": "6 Se (2 at 3.22, 2 at 3.23 and 2 at 3.36 Å) [TlSe₆ octahedron, angles 75 to 102°]", "Ca": "6 Se (2 at 2.95, 2 at 2.96 and 2 at 2.97 Å) [CaSe₆ octahedron, angles 82 to 94°]", "Np": "6 Se (4 at 2.75 and 2 at 2.80 Å) [NpSe₆ octahedron]", "Se1": "1 Np at 2.80 Å, 2 Ca at 2.97 Å and 3 Tl (2 at 3.22 and 1 at 3.34 Å)", "Se2": "1 Np at 2.75 Å, 2 Ca at 2.95 and 2.96 Å and 3 Tl (2 at 3.23 and 1 at 3.36 Å)"}, "lowest_mixture_of_other_formulas": [{"formula": "Tl4NpSe4", "space_group": "C2/m", "share_of_atoms": 0.45, "formation_energy_eV_per_atom": -0.881, "structure_is_from": "Alexandria"}, {"formula": "CaSe", "space_group": "Fm-3m", "share_of_atoms": 0.333, "formation_energy_eV_per_atom": -2.337, "structure_is_from": "the Materials Project"}, {"formula": "Np2Se5", "space_group": "P4_2/nmc", "share_of_atoms": 0.117, "formation_energy_eV_per_atom": -1.431, "structure_is_from": "the Materials Project"}, {"formula": "TlSe", "space_group": "I4/mcm", "share_of_atoms": 0.1, "formation_energy_eV_per_atom": -0.371, "structure_is_from": "the Materials Project"}], "energy_above_that_mixture_meV_per_atom": 47}, "notes_on_the_results": {"notes": ["Through its 6 Se, each Tl shares edges with 6 Tl, 4 Ca and 2 Np, and corners with 4 Ca and 2 Np. Through its 6 Se, Ca shares edges with 6 Tl, 3 Ca and 3 Np, and corners with 6 Tl. Through its 6 Se, Np shares edges with 6 Tl and 6 Ca, and corners with 6 Tl.", "Its gap is called direct or indirect in the zone of the magnetic cell, which is twice as large as the crystal's primitive cell and folds its bands. r²SCAN puts the filled 5f levels of neptunium too high and the empty ones too low, so the real gap may be much wider than r²SCAN's."]}, "run_times": {"relaxation_and_ground_state": ["The learned potential PET-OMat, first guess at the structure, which DFT may not use (12 atoms): 9 s on 4 vCPUs (AMD EPYC).", "r²SCAN+rVV10 single point (12 atoms, 24 k-points, spin-polarised): 2.5 min on 4 vCPUs (Intel Xeon).", "r²SCAN+rVV10 single point, 12 runs: from 13 s (12 atoms, 160 k-points, light settings) to 15 min (24 atoms, 96 k-points, spin-polarised, light settings) on 16 vCPUs, summing to 26 min.", "r²SCAN+rVV10 relaxation, 4 runs (spin-polarised): from 2.1 min (12 atoms, 256 k-points, 2 steps) to 6.0 min (24 atoms, 147 k-points, 4 steps) on 16 vCPUs (AMD EPYC), summing to 13 min.", "r²SCAN+rVV10 single point with band energies, 3 runs (24 atoms, spin-polarised): from 82 s (24 k-points, bands at 11 k-points) to 3.5 min (147 k-points, bands at 76 k-points) on 16 vCPUs (AMD EPYC), summing to 7.8 min.", "r²SCAN+rVV10+SOC single point with band energies (24 atoms, 24 k-points, bands at 11 k-points): 22 min on 16 vCPUs (Intel Xeon).", "Together these used 18 vCPU-hours."]}}